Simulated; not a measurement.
{"formula": "Y2CrPt9", "space_group": "P4/mmm", "property": "magnetocrystalline anisotropy and orbital moments", "method": {"name": "r²SCAN with spin–orbit coupling, in the projected form, by second variation, summed by tetrahedra", "program": "dft", "known_error": "On 20 ferromagnetic metals in our tests, given their measured structures and orders, it had the measured easy direction for 16 and the anisotropy constant within a factor of two for 10, but another order can reverse its sign. r²SCAN has no unique form for spins that can tilt. On 60 random magnets with small cells, in the DFT code but with smearing, older PAW data and coarser k-meshes, the spin–orbit part in its multicollinear form, which we trust less, differed from the projected form's by a median of 21%, and had the other sign for 6. In the projected form, second variation came within 10% of self-consistent runs for 56 of the 58 of those that had both."}, "notes": ["In the calculated order, spins are opposed in half of the Cr–Cr pairs at 4.04 Å and in all at 5.72 Å. The real crystal's pattern can be another.", "With so heavy an element, second variation can be a third off a self-consistent result.", "The anisotropy is for 0 K, and includes the dipolar energy. We haven't tested the orbital moments against measurements.", "An element's sites are numbered as they come in the structure.", "The remaining notes are on the crystal's structure and ground state.", "r²SCAN puts the magnetic metals Cr, Fe and Co too low in energy beside many of their compounds, so one that has been made can seem unstable, most of all where that element is among its competing phases.", "r²SCAN can give a metal moments that are too large, or that the real one lacks, and can choose the wrong order."], "values": {"anisotropy_constant_MJ_per_m3": 0.4, "anisotropy_energy_meV_per_magnetic_atom": 0.49, "easy_axis": "c", "hard_axis": "a", "direction_is_clear_of_the_k_point_error": true, "orbital_moments_μB": {"spins along c": {"Cr": 0.087, "Pt4": -0.02}, "spins along b": {"Cr": 0.082, "Pt4": -0.023}}}, "structure": {"cell": {"a": 4.045, "c": 12.062}, "sites": [["Y", "2g", 0, 0, 0.3286], ["Cr", "1a", 0, 0, 0], ["Pt", "1c", 0.5, 0.5, 0], ["Pt", "2e", 0, 0.5, 0.5], ["Pt", "2h", 0.5, 0.5, 0.3271], ["Pt", "4i", 0, 0.5, 0.1533]], "relaxed_in": "r²SCAN", "starting_structure": "a calculated one from the Alexandria database"}, "ground_state": {"method": "r²SCAN", "program": "dft", "energy_above_hull_meV_per_atom": 30, "magnetic_order": "antiferromagnetic"}, "notes_on_the_results": {"notes": ["Spin–orbit coupling is added to the collinear state by second variation. In r²SCAN the spin moments within atomic spheres are Cr ±3.19; Pt4 ±0.04 and 0.00 μB.", "The easiest direction is c. Spins along b cost 0.49 meV per magnetic atom more, and along a, the hardest, 1.47. The barrier between the first two is K = 0.397 MJ/m³, to within about 0.143 from the k-points and how they are summed. The order has less symmetry than the crystal, and this is for the domain whose spins are reversed by the shortest step along b and kept by that along a.", "In meV per magnetic atom, the energy along b less that along c is made of +0.81 from spin–orbit coupling in second variation with smearing, −0.35 from removing the smearing and +0.03 from the dipolar fields between the atoms (without a sample's shape). Half the change in each element's spin–orbit energy is Y +0.03, Cr +0.08, Pt +1.17. That splits what two elements cause together equally between them, and would add up to the first part if second order were exact. Here the shares add up to +1.29, which is far from it, so they are at best a rough guide to which element causes the anisotropy.", "Orbital moments are means over a site's atoms, projected on orthogonalised (Löwdin) atomic orbitals, in second variation, and positive where parallel to the atom's spin.", "The dipolar part is summed over the spin density of the run without spin–orbit coupling. It leaves out each atom's field on itself, taking an atom to be all the points that lie nearest to it.", "In its projected form, r²SCAN sees the spin density only along the direction that is being tested, so a tilt of the spins away from that direction has no exchange field.", "The finest k-mesh has 3,645 points. The directions' energies are summed on it by tetrahedra, which have no smearing but converge more slowly with the k-mesh. The density, the spin and orbital moments and the elements' shares have a Gaussian smearing of 0.1 eV. The PAW data and the cutoff, of 627 eV, are the defaults of the DFT code."]}, "run_times": {"this_property": ["r²SCAN single point (24 atoms, 135 k-points, spin-polarised): 40 s on 16 vCPUs (Intel Xeon).", "NumPy and SciPy, dipolar sum over the spin density: 12 s on 16 vCPUs (Intel Xeon).", "r²SCAN single point with force-theorem magnetic anisotropy, continued from the converged state, 2 runs (24 atoms, 135 k-points, spin-polarised): 7.6 min (1,080-point k-mesh for the non-self-consistent bands) and 14 min (3,645-point k-mesh for the non-self-consistent bands) on 16 vCPUs (Intel Xeon).", "Together these used 5.9 vCPU-hours."]}}